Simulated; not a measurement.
{"formula": "Fe3V2W(PO4)6", "space_group": "R3", "property": "refractive index and optical absorption", "method": {"name": "r²SCAN+U by independent particles, moved to HSE06's gap, without excitons, local fields, phonons or spin–orbit coupling", "program": "dft", "known_error": "We have no test on magnets, and in our tests on 54 other crystals with direct gaps over 1.2 eV, it missed the refractive index measured below the gap by 3% on average."}, "notes": ["In a magnet one shift for all transitions is crude, and those within an ion's own shell, which colour many such crystals, are missing. If p, d or f levels of W form a band edge, spin–orbit coupling mixes them, which can brighten a weak or forbidden transition, though not one that parity forbids.", "Spin–orbit coupling, which is left out, may change the gap and this spectrum.", "The onsets share the error of HSE06's gap. In our tests on 44 magnetic insulators of 3d metals, HSE06 missed the measured gap, mostly an edge of absorption, by 0.7 eV on average, and was usually too wide.", "Coordinates of k are in the reciprocal axes of the conventional cell.", "The remaining notes are on the crystal's structure and ground state.", "The gap in r²SCAN+U may be too narrow, but a U on Mo or W can also open a gap in a crystal that is really a metal.", "The magnetic orders were compared without spin–orbit coupling, which is strong on W, and can change which is lowest.", "r²SCAN+U can choose the wrong magnetic order, or give one to a crystal that really has none."], "caution": "Some of these results are doubtful; see the notes after them.", "structure": {"cell": {"a": 8.618, "c": 20.6}, "sites": [["Fe", "3a", 0, 0, 0], ["Fe", "3a", 0, 0, 0.2128], ["Fe", "3a", 0, 0, 0.4996], ["V", "3a", 0, 0, 0.3567], ["V", "3a", 0, 0, 0.8572], ["W", "3a", 0, 0, 0.7128], ["P", "9b", 0.005, 0.7113, 0.1054], ["P", "9b", 0.0365, 0.3689, 0.271], ["O", "9b", 0.0095, 0.198, 0.667], ["O", "9b", 0.0134, 0.8318, 0.7772], ["O", "9b", 0.0203, 0.1856, 0.2824], ["O", "9b", 0.1366, 0.668, 0.8338], ["O", "9b", 0.1413, 0.6741, 0.711], ["O", "9b", 0.1439, 0.4665, 0.2123], ["O", "9b", 0.1665, 0.4827, 0.5982], ["O", "9b", 0.1673, 0.6843, 0.0983]], "relaxed_in": "r²SCAN+U (U = 2.5 eV on Fe, 1 eV on V and 3 eV on W)", "starting_structure": "a calculated one from the Alexandria database"}, "values": {"refractive_index_at_long_wavelengths": 1.9, "electronic_permittivity": 3.6, "refractive_index_at_589_nm": 1.55, "refractive_index_at_589_nm_by_polarisation": {"across c": 1.76, "along c": 1.14}, "birefringence_at_long_wavelengths": 0.182, "birefringence_at_589_nm": 0.618, "abbe_number": null, "onset_of_direct_absorption_at_1_per_μm_eV": 1.62, "onset_above_band_gap_eV": 0.01, "onset_of_direct_absorption_at_10_per_μm_eV": 1.83, "direct_absorption_at_589_nm_per_μm": 6.8, "efficiency_of_an_ideal_solar_cell_0.5_μm_thick_by_direct_absorption_percent": 24.6}, "ground_state": {"method": "r²SCAN+U", "program": "dft", "energy_above_hull_meV_per_atom": 61, "magnetic_order": "ferrimagnetic"}, "notes_on_the_results": {"notes": ["Every transition is moved up by 0.78 eV, which makes the least direct gap 1.62 eV, as in HSE06. That is also its band gap, to within 0.02 eV.", "The transition across r²SCAN+U's least direct gap, at the zone-boundary point k = (0, 0.5, 1), is forbidden or nearly so: its Kane energy 2|p|²/m is under 0.01 eV. No transition at that point up to 3.0 eV higher has a mean Kane energy of 1 eV.", "Up to 9 eV, the mean ε₂, smoothed by 0.1 eV, has peaks of 1.9 at 1.8 eV, 0.49 at 2.7 eV and 2.1 at 4.7 eV.", "Light of 589 nm lies above the direct gap, so the index there is the real part of a complex one, which we haven't tested and which can change fast with the wavelength. The mean index rises by 0.0597 from 656 to 486 nm, for an Abbe number of 9.0, which doesn't count, since the crystal absorbs at or near those wavelengths.", "The mean indices, the absorption, its onsets and the efficiency are from n and k averaged over the three principal polarisations, whose permittivities are the eigenvalues of the complex tensor. The electronic permittivity is the mean of those eigenvalues in the static limit, and so needn't be the mean index squared. At 589 nm the three polarisations have indices of 1.14, 1.76 and 1.76, and coefficients 4πk/λ of 18, 1.2 and 1.2 per μm. Where the polarisations differ much, a real film or powder can be far from their mean, depending on its grains' size and orientation.", "Sunlight (AM1.5G) offers 25.2 mA/cm² above the band gap of 1.61 eV, of which a film 500 nm thick on a mirror, with no reflection at its front, absorbs 20.4. With only the radiative loss of a perfect absorber with that gap, a film's efficiency would be 24.6%.", "HSE06 can hold up moments and open a false gap in a compound of a 4d or 5d metal that is really a metal, as many ruthenates and molybdates are.", "The remaining notes are on the crystal's structure and ground state.", "The ground state's band edges weren't searched for again with spin–orbit coupling, so its gap with that may be too wide."]}, "run_times": {"this_property": ["HSE06 single point with band energies (36 atoms, 16 k-points, bands at 3 k-points, spin-polarised): 2.8 min on 16 vCPUs (AMD EPYC).", "r²SCAN+U single point with independent-particle optics (36 atoms, 98 k-points, 262 bands, k·p interpolation between the k-points, spin-polarised): 1.9 min on 16 vCPUs (AMD EPYC).", "r²SCAN+U single point with independent-particle optics (36 atoms, 98 k-points, 1 k-point for the optics, 75 empty bands, spin-polarised): 2.4 min on 16 vCPUs (AMD EPYC).", "Together these used 1.9 vCPU-hours."]}}